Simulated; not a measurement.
{"formula": "LiCN", "space_group": "Pnma", "property": "electric field gradients and quadrupole couplings", "method": {"name": "r²SCAN", "program": "dft", "known_error": "In our tests on 74 crystals, 83 quadrupole couplings of various elements lay typically 10% from the measured ones, and within 25% four times in five, though small ones can be far off."}, "notes": ["The gradients are for atoms at rest. Vzz is the tensor's principal value of largest size. A coupling is the size of eQVzz/h, for the isotope's tabulated quadrupole moment Q (Stone, IAEA, INDC(NDS)-0833, 2021).", "The remaining notes are on the crystal's structure and ground state.", "The gap in r²SCAN is typically 20 to 30% too narrow, by our tests."], "structure": {"cell": {"a": 8.694, "b": 3.66, "c": 6.582}, "sites": [["Li", "4c", 0.1241, 0.25, 0.024], ["C", "4c", 0.3062, 0.25, 0.2387], ["N", "4c", 0.4052, 0.25, 0.3585]], "relaxed_in": "r²SCAN", "starting_structure": "a measured one from the Crystallography Open Database"}, "values": {"sites": {"Li": {"Vzz_1e21_V_per_m2": -0.157, "asymmetry": 0.08, "isotope": "7Li", "quadrupole_coupling_size_MHz": 0.152, "highest_NQR_line_MHz": 0.076}, "C": {"Vzz_1e21_V_per_m2": -8.54, "asymmetry": 0.07}, "N": {"Vzz_1e21_V_per_m2": -7.53, "asymmetry": 0.04, "Vzz_axis": "towards a neighbouring C", "isotope": "14N", "quadrupole_coupling_size_MHz": 3.72, "highest_NQR_line_MHz": 2.83}}}, "ground_state": {"method": "r²SCAN", "program": "dft", "energy_above_hull_meV_per_atom": 308, "magnetic_order": "none"}, "notes_on_the_results": {"notes": ["Among the atoms of N, Vzz lies along 2 different directions.", "By Löwdin's projections, N's p orbital along the axis of Vzz holds 1.50 electrons, and the two across it 1.25 each on average. These counts move charge from anions to cations, so they compare only between sites with like neighbours, and to about 0.03 electron. In our tests such counts followed large changes of a gradient, but not always those of about 10%."]}, "run_times": {"this_property": ["r²SCAN single point with electric field gradients (12 atoms, 168 k-points): 7 s on 4 vCPUs (AMD EPYC).", "r²SCAN single point (12 atoms, 168 k-points): 9 s on 4 vCPUs (AMD EPYC).", "Together these used 64 vCPU-seconds."]}}